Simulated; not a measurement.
{"formula": "Y2Rh2Zn", "space_group": "Immm", "property": "electric field gradients and quadrupole couplings", "method": {"name": "r²SCAN", "program": "dft", "known_error": "In our tests on 74 crystals, 83 quadrupole couplings of various elements lay typically 10% from the measured ones, and within 25% four times in five, though small ones can be far off."}, "notes": ["The gradients are for atoms at rest. Vzz is the tensor's principal value of largest size. A coupling is the size of eQVzz/h, for the isotope's tabulated quadrupole moment Q (Stone, IAEA, INDC(NDS)-0833, 2021)."], "caution": "Some of these results are doubtful; see the notes after them.", "structure": {"cell": {"a": 4.106, "b": 5.864, "c": 8.218}, "sites": [["Y", "4i", 0, 0, 0.2978], ["Rh", "4g", 0, 0.2625, 0], ["Zn", "2b", 0, 0.5, 0.5]], "relaxed_in": "r²SCAN", "starting_structure": "a calculated one from the Open Quantum Materials Database"}, "values": {"sites": {"Y": {"Vzz_1e21_V_per_m2": -5.12, "asymmetry": 0.56}, "Rh": {"Vzz_1e21_V_per_m2": -13.1, "asymmetry": 0.94}, "Zn": {"Vzz_1e21_V_per_m2": 9.33, "asymmetry": 0.4, "Vzz_axis": "along c", "isotope": "67Zn", "quadrupole_coupling_size_MHz": 27.5, "highest_NQR_line_MHz": 8.02}}}, "ground_state": {"method": "r²SCAN", "program": "dft", "energy_above_hull_meV_per_atom": 0, "magnetic_order": "none"}, "notes_on_the_results": {"notes": ["At Y and Rh, a coarser mesh of k-points may change the gradient by up to a quarter, or by 0.04 × 10²¹ V/m² where it is small.", "Where the asymmetry is near 1, Vzz's sign and axis say little."]}, "run_times": {"this_property": ["r²SCAN single point with electric field gradients (5 atoms, 4,000 k-points): 20 s on 16 vCPUs (AMD EPYC).", "r²SCAN single point with electric field gradients (5 atoms, 2,048 k-points): 27 s on 4 vCPUs (AMD EPYC).", "Together these used 7.1 vCPU-minutes."]}}